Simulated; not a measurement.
{"formula": "ZnS", "space_group": "P3m1", "property": "Bader charges", "method": {"name": "r²SCAN, with Bader's analysis of the density", "program": "our DFT code", "known_error": "In our tests on over 100 crystals, our DFT code's and VASP's mean charges of an element differed by 0.01 e in the median, and by about 0.3 e at most, in perchlorates, where our DFT code's match a calculation with all the electrons."}, "notes": ["A Bader charge is not an oxidation state: in a salt it's usually smaller, and in an alloy it also counts how the atoms share the space.", "Our own script averages the atoms' charges, and gives any maximum of the density on a bond between two like atoms of a non-metal or metalloid to those atoms.", "The remaining notes are on the crystal's structure and ground state.", "The gap in r²SCAN is typically 20 to 30% too narrow, by our tests."], "structure": {"cell": {"a": 3.81, "c": 74.709}, "sites": [["Zn", "1a", 0, 0, 0], ["Zn", "1a", 0, 0, 0.0834], ["Zn", "1a", 0, 0, 0.1668], ["Zn", "1a", 0, 0, 0.2502], ["Zn", "1a", 0, 0, 0.3752], ["Zn", "1a", 0, 0, 0.5002], ["Zn", "1a", 0, 0, 0.6252], ["Zn", "1a", 0, 0, 0.7501], ["Zn", "1a", 0, 0, 0.8751], ["Zn", "1b", "1/3", "2/3", 0.0417], ["Zn", "1b", "1/3", "2/3", 0.2085], ["Zn", "1b", "1/3", "2/3", 0.3335], ["Zn", "1b", "1/3", "2/3", 0.4169], ["Zn", "1b", "1/3", "2/3", 0.5419], ["Zn", "1b", "1/3", "2/3", 0.6668], ["Zn", "1b", "1/3", "2/3", 0.7918], ["Zn", "1b", "1/3", "2/3", 0.9167], ["Zn", "1c", "2/3", "1/3", 0.1251], ["Zn", "1c", "2/3", "1/3", 0.2919], ["Zn", "1c", "2/3", "1/3", 0.4586], ["Zn", "1c", "2/3", "1/3", 0.5835], ["Zn", "1c", "2/3", "1/3", 0.7085], ["Zn", "1c", "2/3", "1/3", 0.8334], ["Zn", "1c", "2/3", "1/3", 0.9584], ["S", "1a", 0, 0, 0.0522], ["S", "1a", 0, 0, 0.1356], ["S", "1a", 0, 0, 0.219], ["S", "1a", 0, 0, 0.3439], ["S", "1a", 0, 0, 0.469], ["S", "1a", 0, 0, 0.5939], ["S", "1a", 0, 0, 0.7189], ["S", "1a", 0, 0, 0.8438], ["S", "1a", 0, 0, 0.9688], ["S", "1b", "1/3", "2/3", 0.0104], ["S", "1b", "1/3", "2/3", 0.1772], ["S", "1b", "1/3", "2/3", 0.3023], ["S", "1b", "1/3", "2/3", 0.3857], ["S", "1b", "1/3", "2/3", 0.5106], ["S", "1b", "1/3", "2/3", 0.6356], ["S", "1b", "1/3", "2/3", 0.7605], ["S", "1b", "1/3", "2/3", 0.8855], ["S", "1c", "2/3", "1/3", 0.0938], ["S", "1c", "2/3", "1/3", 0.2606], ["S", "1c", "2/3", "1/3", 0.4273], ["S", "1c", "2/3", "1/3", 0.5523], ["S", "1c", "2/3", "1/3", 0.6772], ["S", "1c", "2/3", "1/3", 0.8022], ["S", "1c", "2/3", "1/3", 0.9271]], "relaxed_in": "r²SCAN", "starting_structure": "a calculated one from the Materials Project"}, "values": {"mean_charges_e": {"Zn": 0.97, "S": -0.97}, "mean_basin_volumes_Å3": {"Zn": 13.1, "S": 26.0}}, "ground_state": {"method": "r²SCAN", "program": "our DFT code", "energy_above_hull_meV_per_atom": 0, "magnetic_order": "none"}, "run_times": {"this_property": ["Our DFT code, r²SCAN single point with Bader charges (48 atoms, 100 k-points): 2.6 min on 16 vCPUs (Intel Xeon)."]}}